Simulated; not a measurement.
{"formula": "YMgInCl6", "space_group": "P-31c", "property": "effective masses", "method": {"name": "r²SCAN+rVV10 without spin–orbit coupling or phonons, as the bare bands' conductivity masses, averaged over each edge's carriers at 300 K", "program": "The DFT code and BoltzTraP2 26.3.1", "known_error": "In our tests against HSE06 with spin–orbit coupling, r²SCAN's mean masses were 8% off for the electrons of 12 semiconductors and 13% off for the holes of nine, which were mostly too light."}, "notes": ["A carrier's mass is the harmonic mean over directions.", "The distance to the next band is the least at one k-point, among the states within 0.1 eV of the edge.", "Spin–orbit coupling on its heavy atoms can change the masses markedly.", "The remaining notes are on the crystal's structure and ground state.", "The gap of a halide in r²SCAN+rVV10 is typically 25 to 35% too narrow, by our tests."], "caution": "Some of these results are doubtful; see the notes after them.", "structure": {"cell": {"a": 6.715, "c": 13.362}, "sites": [["Y", "2c", "1/3", "2/3", 0.25], ["Mg", "2d", "2/3", "1/3", 0.25], ["In", "2b", 0, 0, 0], ["Cl", "12i", 0.0146, 0.3818, 0.64]], "relaxed_in": "r²SCAN+rVV10", "starting_structure": "a calculated one from the Alexandria database"}, "values": {"electron_mass_mₑ": 2.8, "electron_masses_by_direction_mₑ": {"in the ab plane": 2.9, "along c": 2.5}, "electron_density_of_states_mass_mₑ": 7.2, "effective_density_of_conduction_states_at_300_K_per_cm3": 4.9e+20, "conduction_bottom_at": "M", "distance_to_the_next_conduction_band_eV": 0.0, "hole_mass_mₑ": 1.0, "hole_masses_by_direction_mₑ": {"in the ab plane": 1.3, "along c": 0.7}, "hole_density_of_states_mass_mₑ": 1.0, "effective_density_of_valence_states_at_300_K_per_cm3": 2.6e+19, "valence_top_at": "Γ", "distance_to_the_next_valence_band_eV": 0.45}, "ground_state": {"method": "r²SCAN+rVV10", "program": "dft", "energy_above_hull_meV_per_atom": 34, "magnetic_order": "none"}, "notes_on_the_results": {"notes": ["HSE06 puts the conduction bottom at Γ, so the electrons' masses may differ from these."]}, "run_times": {"this_property": ["r²SCAN+rVV10 single point with band energies, 6 runs (18 atoms, 32 k-points): from 8 s (bands at 17 k-points) to 46 s (bands at 250 k-points) on 16 vCPUs (Intel Xeon), summing to 2.7 min.", "BoltzTraP2, band interpolation and Boltzmann transport (18 atoms, 8 bands, 411 irreducible k-points): 9 s on 4 vCPUs (AMD EPYC).", "Together these used 44 vCPU-minutes."]}}